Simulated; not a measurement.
{"formula": "Li2MgGeSe4", "space_group": "Pmn2_1", "property": "effective masses", "method": {"name": "r²SCAN without spin–orbit coupling or phonons, as the bare bands' conductivity masses, averaged over each edge's carriers at 300 K", "program": "The DFT code and BoltzTraP2 26.3.1", "known_error": "In our tests against HSE06 with spin–orbit coupling, r²SCAN's mean masses were 8% off for the electrons of 12 semiconductors and 13% off for the holes of nine, which were mostly too light."}, "notes": ["A carrier's mass is the harmonic mean over directions.", "The distance to the next band is the least at one k-point, among the states within 0.1 eV of the edge.", "Coordinates of k are in the reciprocal axes of the conventional cell.", "The remaining notes are on the crystal's structure and ground state.", "The gap in r²SCAN is typically 20 to 30% too narrow, by our tests."], "caution": "Some of these results are doubtful; see the notes after them.", "structure": {"cell": {"a": 8.07, "b": 7.213, "c": 6.671}, "sites": [["Li", "4b", 0.245, 0.1714, 0], ["Mg", "2a", 0, 0.3525, 0.4944], ["Ge", "2a", 0, 0.6704, 1.0006], ["Se", "2a", 0, 0.3623, 0.8836], ["Se", "2a", 0, 0.6829, 0.3545], ["Se", "4b", 0.2364, 0.8317, 0.8824]], "relaxed_in": "r²SCAN", "starting_structure": "a calculated one from the Alexandria database"}, "values": {"electron_mass_mₑ": 0.64, "electron_masses_by_direction_mₑ": {"along a": 0.42, "along c": 0.53, "along b": 2.3}, "electron_density_of_states_mass_mₑ": 1.2, "effective_density_of_conduction_states_at_300_K_per_cm3": 3.3e+19, "conduction_bottom_at": "near k = (0, 0, 0.38)", "distance_to_the_next_conduction_band_eV": 0.0, "hole_mass_mₑ": 1.3, "hole_masses_by_direction_mₑ": {"along a": 0.51, "along c": 3.3, "along b": 7.5}, "hole_density_of_states_mass_mₑ": 2.1, "effective_density_of_valence_states_at_300_K_per_cm3": 7.8e+19, "valence_top_at": "Γ", "distance_to_the_next_valence_band_eV": 0.04}, "ground_state": {"method": "r²SCAN", "program": "dft", "energy_above_hull_meV_per_atom": 0, "magnetic_order": "none"}, "notes_on_the_results": {"notes": ["HSE06 puts the conduction bottom at Γ, so the electrons' masses may differ from these."]}, "run_times": {"this_property": ["r²SCAN single point with band energies, 6 runs (16 atoms, 36 k-points): from 17 s (bands at 36 k-points) to 77 s (bands at 190 k-points) on 16 vCPUs (Intel Xeon), summing to 4.8 min.", "r²SCAN single point with band energies (16 atoms, 36 k-points, bands at 1 k-point): 20 s on 4 vCPUs (Intel Xeon).", "BoltzTraP2, band interpolation and Boltzmann transport (16 atoms, 8 bands, 580 irreducible k-points): 21 s on 4 vCPUs (AMD EPYC).", "Together these used 80 vCPU-minutes."]}}